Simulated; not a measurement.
{"formula": "La2Zn3Ga", "space_group": "Fmmm", "property": "optical response and colour of a metal", "method": {"name": "r²SCAN", "program": "dft", "known_error": "In our tests on 21 metals, its reflectance near 633 nm missed the measured one by 4 percentage points in the median, but by 19 to 28 in copper, TiN and AuAl₂, and in an earlier test by 38 in VN."}, "notes": ["The spectrum is that of independent particles, without local fields or spin–orbit coupling. The free electrons' damping isn't calculated, but taken as 0.1 eV. The transitions between bands are smeared by 0.1 eV, and their lifetimes, which would smooth peaks and dips, are left out.", "A reflectance is a flat surface's at normal incidence, and the colour is that of its mirror reflection in daylight. They and ε are means over polarisations. The film is free-standing and has that mean ε, and the sunlight is AM1.5G. The sphere is far smaller than the wavelength, and a value for a range is a mean over photon energy.", "r²SCAN misplaces the f levels of La, so the transitions from or to them are unreliable.", "The lowest plasmon is taken as the first energy at which ε₁ rises through zero with an ε₂ under 2, or under 5 if that zero is sharp. The strongest peak of energy loss can lie far higher. Over 8 eV ε₁ often grazes zero, so the plasmon can be many eV wide, and another zero could have counted. Its energy hasn't been tested against measurement."], "values": {"unscreened_plasma_energy_of_free_electrons_eV": 2.62, "least_unscreened_plasma_energy_over_polarisations_eV": 2.37, "polarisation_of_plasmon_and_onset": "along b", "lowest_plasmon_eV": 12.32, "interband_onset_eV": null, "reflectance_percent": {"450 nm": 54, "550 nm": 53, "633 nm": 54, "650 nm": 55}, "permittivity_at_633_nm": {"ε1": -2.9, "ε2": 16}, "interband_ε2": {"0.5 eV": 71, "0.75 eV": 35, "1 eV": 28, "1.25 eV": 25, "1.5 eV": 22, "2 eV": 16, "3 eV": 6.6, "5 eV": 8.9}, "plasmonic_quality_−ε1/ε2_at_633_nm": 0.18, "colour_CIELAB": {"L*": 78, "a*": -1, "b*": 1, "C*": 1}, "sunlight_absorbed_by_an_opaque_piece_percent": 43, "daylight_through_a_10_nm_film_percent": 29, "width_of_hyperbolic_range_eV": 0.0, "absorption_of_a_small_sphere_in_water_um2_per_um3": {"400 to 700 nm": 24, "700 to 1350 nm": 6.1}, "mean_interband_ε2_from_800_to_2500_nm": 32}, "structure": {"cell": {"a": 7.874, "b": 9.067, "c": 15.649}, "sites": [["La", "8f", 0.25, 0.25, 0.25], ["La", "8g", 0.2372, 0, 0], ["Zn", "8i", 0, 0, 0.1682], ["Zn", "16m", 0, 0.245, 0.4171], ["Ga", "8i", 0, 0, 0.3357]], "relaxed_in": "r²SCAN", "starting_structure": "a calculated one from the Alexandria database"}, "ground_state": {"method": "r²SCAN", "program": "dft", "energy_above_hull_meV_per_atom": 26, "magnetic_order": "none"}, "notes_on_the_results": {"notes": ["The free electrons' plasma energy is 2.62 eV (2.4 along a, 2.8 along b and 2.7 along c). The plasmon is given for light polarised along b, where the crystal conducts best. That polarisation's ε₁ first rises through zero at 0.93 eV, but with an ε₂ of 27 that is too damped to count as a plasmon. The lowest zero that is sharp, or has little loss, is the plasmon at 12.32 eV.", "Up to 8 eV, the mean ε₂ of the transitions between bands has a local peak of 11 at 4.3 eV. For light polarised along b, the ε₂ of the transitions between bands is already over 1 at 0.3 eV, the lowest energy that is looked at, so no onset is given. A clear window, in which it stays under 1 just above the plasmon, is looked for only where the plasmon lies under 5 eV.", "At 633 nm, depending on the polarisation, it reflects 58% along a, 51% along b and 52% along c, a contrast of 7 points.", "Between 0.5 and 5 eV, a small sphere of it in water absorbs with its most prominent peak at 3.02 eV, where its cross-section for each volume is 46 μm² per μm³ and ε is −1.9 + 6.3i for the polarisation that absorbs most. By 5 eV that cross-section has risen further, to 58. The sphere's plasmon needs ε₁ near −3.5 and a small ε₂.", "From 3.85 eV to 4.50 eV, ε₁ is negative for one polarisation and positive for another, and that is the widest of several such stretches. But to count as hyperbolic it has to be larger in size than ε₂ in both, and no such range is 0.05 eV wide. Within that stretch it comes nearest at 4.33 eV, where ε is −1.1 + 8.4i along a, 1.6 + 12i along b and −0.14 + 12i along c."]}, "run_times": {"this_property": ["r²SCAN single point with independent-particle optics (12 atoms, 243 k-points, 200 bands, k·p interpolation between the k-points): 3.6 min on 4 vCPUs (AMD EPYC)."]}}